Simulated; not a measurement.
{"formula": "C16H18Au2Cl2S2", "space_group": "P2_1/c", "property": "relaxed structure and formation energy", "method": {"name": "r²SCAN+rVV10", "program": "dft", "known_error": "On molecular and organic crystals with hydrogen in our tests, none with a Hubbard U, it put 14 formation energies 0.1 eV per atom below their measured enthalpies, and made volumes 5% too small, on average. Its competing phases and elements may have used any of our builds. Put on one zero, their energies agreed within 0.13 meV per atom in nine of ten, but about one magnetic run in fifty ended in another state."}, "notes": ["The values with spin–orbit coupling rest on a further run, with no atom moved. All the others leave it out.", "The hull is built from a list of measured and predicted phases of these elements, in the same method. Most of those were relaxed by a learned potential and then loosely by DFT, which in a few left the potential's cell as it was.", "In our tests the cohesive energies of 22 transition metals missed by 0.4 eV per atom on average, and a compound carries its elements' errors in proportion.", "The formation energy leaves out zero-point energy, which matters with so much hydrogen.", "The cohesive energy is relative to free atoms, and not to free molecules.", "An organic compound can lie far above the hull and still keep, since its bonds change only over high barriers.", "The groups are judged by their atoms' distances, and leave out bonds to metals.", "A label such as C1 counts that element's sites, in the structure's order.", "Our list of phases has no other structure of this formula, so none was compared.", "In a crystal of molecules, the gap in r²SCAN+rVV10 was typically 35 to 45% narrower than by G₀W₀ in our tests."], "caution": "Some of these results are doubtful; see the notes after them.", "structure": {"cell": {"a": 12.07, "b": 8.974, "c": 8.881, "beta": 110.92}, "sites": [["Au", "4e", 0.1858, 0.0241, 0.1274], ["C", "4e", 0.0382, 0.5511, 0.0672], ["C", "4e", 0.0654, 0.0248, 0.7289], ["C", "4e", 0.2865, 0.6213, 0.3746], ["C", "4e", 0.3484, 0.7507, 0.9455], ["C", "4e", 0.3356, 0.5171, 0.3006], ["C", "4e", 0.4618, 0.7281, 0.9444], ["C", "4e", 0.4481, 0.5435, 0.2969], ["C", "4e", 0.5113, 0.6699, 0.3688], ["H", "4e", 0.0161, 0.5498, 0.7487], ["H", "4e", 0.0088, 0.1559, 0.435], ["H", "4e", 0.1204, 0.5771, 0.0472], ["H", "4e", 0.1153, 0.1282, 0.7407], ["H", "4e", 0.3091, 0.6704, 1.0027], ["H", "4e", 0.289, 0.0844, 0.7488], ["H", "4e", 0.5124, 0.6316, 1.0044], ["H", "4e", 0.4, 0.1879, 0.1322], ["H", "4e", 0.4875, 0.4624, 0.2409], ["S", "4e", 0.1447, 0.5996, 0.3929], ["Cl", "4e", 0.232, 0.1351, 0.3737]], "relaxed_in": "r²SCAN+rVV10", "before_relaxation": {"source": "a measured one from the Crystallography Open Database", "space_group": "P2_1/c", "cell": {"a": 11.996, "b": 9.755, "c": 8.566, "beta": 107.62}, "sites": [["Au", "4e", 0.1907, 0.0498, 0.1323], ["C", "4e", 0.0336, 0.5459, 0.0725], ["C", "4e", 0.0654, 0.0322, 0.7282], ["C", "4e", 0.27, 0.625, 0.3683], ["C", "4e", 0.3047, 0.7437, 0.896], ["C", "4e", 0.3411, 0.5317, 0.325], ["C", "4e", 0.4097, 0.6997, 0.8777], ["C", "4e", 0.4439, 0.5754, 0.304], ["C", "4e", 0.4777, 0.7113, 0.3257], ["H", "4e", 0.0051, 0.5733, 0.7566], ["H", "4e", 0.0153, 0.1244, 0.4192], ["H", "4e", 0.1047, 0.581, 0.0528], ["H", "4e", 0.1191, 0.1065, 0.7228], ["H", "4e", 0.2567, 0.6806, 0.9285], ["H", "4e", 0.3192, 0.061, 0.8095], ["H", "4e", 0.4339, 0.6083, 0.9012], ["H", "4e", 0.4537, 0.2413, 0.1951], ["H", "4e", 0.4927, 0.5117, 0.2743], ["S", "4e", 0.1351, 0.5787, 0.4032], ["Cl", "4e", 0.2495, 0.1604, 0.3755]]}}, "values": {"formation_energy_eV_per_atom": -0.084, "energy_above_hull_meV_per_atom": 117, "cohesive_energy_eV_per_atom": 4.63, "band_gap_eV": 3.8, "gap_is_direct": false, "least_direct_gap_eV": 3.86, "density_g_per_cm3": 2.73, "volume_Å3_per_atom": 11.23, "magnetic_order": "none", "formation_energy_with_spin_orbit_eV_per_atom": -0.081, "band_gap_with_spin_orbit_eV": 3.77, "least_direct_gap_with_spin_orbit_eV": 3.83, "covalent_groups_of_non_metals_per_formula_unit": {"C16H18S2": 1}, "dimensions_of_bonding": 0, "is_polar": false, "nearest_neighbours_Å": {"C–H": 1.08, "C–C": 1.39, "C–S": 1.79, "Au–S": 2.25, "Au–Cl": 2.28}, "neighbours": {"Au": "1 S at 2.25 Å and 1 Cl at 2.28 Å (S–Au–Cl 176°)", "C1": "2 H at 1.09 and 1.10 Å (108° apart) and 2 C at 1.52 and 1.53 Å (C–C–C 110°)", "C2": "2 H at 1.09 Å (108° apart), 1 C at 1.52 Å and 1 S at 1.81 Å (C–C–S 111°)", "C3": "2 C at 1.39 Å (121° apart) and 1 S at 1.79 Å", "C4, C5, C6, C7 and C8": "1 H at 1.08 to 1.09 Å and 2 C at 1.39 Å (C–C–C 119 to 121°)", "H1, H2, H3, H4, H5, H6, H7, H8 and H9": "1 C at 1.08 to 1.10 Å", "S": "2 C at 1.79 and 1.81 Å (104° apart) and 1 Au at 2.25 Å", "Cl": "1 Au at 2.28 Å"}, "lowest_mixture_of_other_formulas": [{"formula": "CH4", "space_group": "I-43m", "share_of_atoms": 0.5, "formation_energy_eV_per_atom": -0.258, "structure_is_from": "the Materials Project"}, {"formula": "C", "share_of_atoms": 0.3}, {"formula": "AuS", "space_group": "C2/m", "share_of_atoms": 0.1, "formation_energy_eV_per_atom": -0.089, "structure_is_from": "our own calculations"}, {"formula": "HCl", "space_group": "Cmc2_1", "share_of_atoms": 0.1, "formation_energy_eV_per_atom": -0.632, "structure_is_from": "the Materials Project"}], "energy_above_that_mixture_meV_per_atom": 117}, "measured": ["The calculation began from the structure of COD 4304025 (Inorganic Chemistry, 2008, doi:10.1021/ic701275k)."], "notes_on_the_results": {"notes": ["DFT reaches this structure both by itself and after a learned potential has taken the relaxation's first steps. No distortion of lower symmetry was looked for, except any that an order of spins or orbitals brings, so the crystal may be unstable against one.", "The crystal's relaxation moved far from the starting structure.", "Its volume ends 6% smaller and its cell's b ends 8% shorter than in the measured structure from which it began. The calculation leaves out thermal and zero-point expansion.", "The strongest bonds, judged by their lengths, form separate Au₂C₁₆H₁₈S₂Cl₂ groups, and the shortest contact between those is H–H at 2.34 Å. Between atoms other than H it is C–C at 3.31 Å.", "The formation energy is relative to fcc Au, graphite, H₂ molecules, orthorhombic S₈ and Cl₂ molecules.", "No moments survive from a start with parallel spins.", "The band gap is indirect, from the zone-boundary point k = (0.5, 0, 0) to a point near k = (0.61, 0, −0.32). At their nearest, the two edges' k-points lie 0.23 Å⁻¹ apart. The least direct gap lies at a point near k = (0.56, 0, −0.17). Here k is in the reciprocal axes of the conventional cell."]}, "run_times": {"relaxation_and_ground_state": ["The learned potential PET-MAD, first guess at the structure, which DFT may not use (80 atoms): 65 s on 4 vCPUs (AMD EPYC).", "r²SCAN+rVV10 single point, 3 runs (80 atoms, 12 k-points): from 9 s to 20 s (spin-polarised) on 16 vCPUs (Intel Xeon), summing to 47 s.", "r²SCAN+rVV10 relaxation, 5 runs (80 atoms): from 16 s (12 k-points, 2 steps) to 81 s (12 k-points, 18 steps) on 16 vCPUs (Intel Xeon), summing to 3.2 min.", "r²SCAN+rVV10 single point with band energies, 3 runs (80 atoms, 12 k-points): from 15 s (bands at 11 k-points) to 46 s (bands at 61 k-points) on 16 vCPUs (Intel Xeon), summing to 91 s.", "r²SCAN+rVV10+SOC single point with band energies (80 atoms, 12 k-points, bands at 14 k-points): 95 s on 16 vCPUs (Intel Xeon).", "Together these used 2.0 vCPU-hours."]}}